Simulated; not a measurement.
{"formula": "ZnAl2O4", "space_group": "Fd-3m", "property": "the optical frequencies, with the atoms that move in each", "method": {"name": "lattice dynamics at Γ, starting from the crystal as relaxed in B3LYP", "program": "our DFT code", "run_in": "B3LYP", "as_run": ["Our DFT code calculated the vibrations at Γ by perturbation theory in B3LYP, for the relaxed crystal."], "in_general": "The harmonic frequencies at the zone centre of the primitive cell are calculated in the ground state's own method and magnetic order, for a metal or an insulator. They leave out the longitudinal shift, anharmonicity and the rest of the zone, so they can't show that a crystal is stable. Against 15 or more crystals' measurements, r²SCAN's and HSE06's highest frequency was typically 2 or 3% off, more if soft. Our DFT code gives the force constants, or VASP the forces on displaced atoms, from which our own scripts take them. The scripts impose the crystal's symmetry and the acoustic sum rule, and find the modes."}, "notes": ["Our DFT code calculated the vibrations at Γ by perturbation theory in B3LYP, for the relaxed crystal."], "values": {"lowest_optical_vibration_at_Γ_in_cm⁻¹": 195, "highest_vibration_at_Γ_without_the_longitudinal_shift_in_cm⁻¹": 774}, "structure": {"origin_choice": 2, "cell": {"a": 8.134}, "sites": [["Zn", "8a", 0.125, 0.125, 0.125], ["Al", "16d", 0.5, 0.5, 0.5], ["O", "32e", 0.2645, 0.2645, 0.2645]], "relaxed_in": "B3LYP", "starting_structure": "a measured one from the Crystallography Open Database"}, "notes_on_the_results": {"notes": ["Optical vibrations at Γ in cm⁻¹, each with the element that has the largest share of its kinetic energy: 195 (×3, 94% Zn), 221 (×3, 56% Zn), 259 (×3, 84% Al), 346 (×3, 100% O), 385 (×2, 100% Al), 412 (×2, 100% O), 448 (×3, 84% O), 460 (×3, 61% Al), 492 (×3, 95% O), 541 (×3, 53% O), 601 (×2, 100% O), 639 (×3, 55% O), 655 (×3, 99% O), 659 (100% Al), 762 (100% O), 774 (100% O). In a polar crystal these are the transverse frequencies.", "Each element's frequency in cm⁻¹, if one of its atoms moved in every primitive cell, all in step, with the other atoms held, as a root mean square over sites and directions: Zn 222, Al 442 and O 521. The root mean square of all the frequencies at Γ, with the three acoustic ones as zero, is 467 cm⁻¹."]}, "run_times": {"this_calculation": ["Our DFT code, B3LYP DFPT Γ-point phonons with their ground state (14 atoms, 4×4×4 k-mesh): 1.9 min on 16 vCPUs (AMD EPYC)."]}}